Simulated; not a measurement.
{"formula": "Mn4Pd7Au", "space_group": "P-1", "property": "Bader charges", "method": {"name": "r²SCAN, with Bader's analysis of the density", "program": "our DFT code", "known_error": "In our tests on over 100 crystals, our DFT code's and VASP's mean charges of an element differed by 0.01 e in the median, and by about 0.3 e at most, in perchlorates, where our DFT code's match a calculation with all the electrons."}, "notes": ["Sites are numbered by element in the order of the structure's list, and are given only where an element's atoms differ by 0.05 e or more.", "A Bader charge is not an oxidation state: in a salt it's usually smaller, and in an alloy it also counts how the atoms share the space.", "Our own script averages the atoms' charges, and gives any maximum of the density on a bond between two like atoms of a non-metal or metalloid to those atoms.", "Electrons between the atoms, as in an electride, count as an atom's unless the density has a maximum there.", "The values leave out spin–orbit coupling.", "The remaining notes are on the crystal's structure and ground state.", "r²SCAN can give a metal moments that are too large, or that the real one lacks, and can choose the wrong order.", "r²SCAN's large moments on Mn made several metals' volumes over 5% too large in our tests."], "structure": {"cell": {"a": 4.872, "b": 5.512, "c": 7.251, "alpha": 78.75, "beta": 71.95, "gamma": 89.85}, "sites": [["Mn", "2i", 0.1779, 0.9248, 0.3276], ["Mn", "2i", 0.3296, 0.3346, 0.6687], ["Pd", "1a", 0, 0, 0], ["Pd", "2i", 0.1735, 0.4145, 0.344], ["Pd", "2i", 0.3262, 0.8386, 0.6579], ["Pd", "2i", 0.5008, 0.7507, 0.0031], ["Au", "1c", 0, 0.5, 0]], "relaxed_in": "r²SCAN", "starting_structure": "a calculated one from the Alexandria database"}, "values": {"mean_charges_e": {"Mn": 0.83, "Pd": -0.42, "Au": -0.36}, "charges_of_unlike_sites_e": {"Pd1": -0.32, "Pd2": -0.52, "Pd3": -0.52, "Pd4": -0.28}, "mean_basin_volumes_Å3": {"Mn": 11.5, "Pd": 16.8, "Au": 17.9}}, "ground_state": {"method": "r²SCAN", "program": "our DFT code", "energy_above_hull_meV_per_atom": 63, "magnetic_order": "antiferromagnetic"}, "run_times": {"this_property": ["Our DFT code, r²SCAN single point with Bader charges (24 atoms, 252 k-points, spin-polarised): 3.0 min on 16 vCPUs (AMD EPYC)."]}}